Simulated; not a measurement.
{"formula": "ScAlN2", "space_group": "Pmc2_1", "property": "surface energy and band edges", "of": {"face": "(1 1 0)", "termination": "ScAlN2, with ScAlN2 at 0.95 Å beneath it as cut"}, "method": {"name": "r²SCAN on a slab, with HSE06 for the band edges that are marked so", "program": "dft", "known_error": "In our tests on ten faces, ionisation energies were on average 0.4 eV off in HSE06 and 0.8 in r²SCAN, and up to 1.1 and 1.7 too low (MgO), and seven faces' affinities 0.3 and 0.4 eV off on average, and up to 0.9 and 1.2; the surface energy is untested."}, "notes": ["The band edges are the crystal's own, and leave out the face's states in the gap.", "The cut breaks 6.0 Al–N (1.95 Å) and 6.0 Sc–N (2.05 Å) bonds per nm², for the two new faces together.", "The slab is bare and stoichiometric. A learned potential (PET-OMat) chose its cut and starting positions, from which r²SCAN relaxed it, with its middle held. A reconstruction may have been missed.", "The remaining notes are on the crystal's structure and ground state.", "The gap in r²SCAN is typically 20 to 30% too narrow, by our tests."], "structure": {"cell": {"a": 3.323, "b": 5.904, "c": 4.952}, "sites": [["Sc", "2a", 0, 0.1755, 0], ["Al", "2b", 0.5, 0.3403, 0.4814], ["N", "2a", 0, 0.1831, 0.5643], ["N", "2b", 0.5, 0.3594, 0.1015]], "relaxed_in": "r²SCAN", "starting_structure": "an ordered model of a disordered alloy, made by putting other elements into a structure from the Materials Project or the Crystallography Open Database and relaxing it with the learned potential PET-OMat", "slab": {"atoms": 48, "thickness_A": 17.4, "surface_cell": {"a": 4.95, "b": 6.77, "gamma": 90.0}}}, "values": {"surface_energy_J_per_m2": 1.72, "ionisation_energy_eV": 4.55, "electron_affinity_eV": 1.13, "ionisation_energy_hse06_eV": 5.08, "electron_affinity_hse06_eV": 0.85, "gap_at_face_eV": 2.46, "filled_surface_states_above_valence_top_eV": 0.12, "empty_surface_states_below_conduction_bottom_eV": 0.84, "tensile_surface_stress_averaged_over_directions_N_per_m": -0.2, "outer_atoms_move_out_from_slab_middle_A": {"N": {"least": -0.17, "greatest": 0.01}, "Al": -0.4, "Sc": 0.03}}, "ground_state": {"method": "r²SCAN", "program": "dft", "energy_above_hull_meV_per_atom": 197, "magnetic_order": "none"}, "notes_on_the_results": {"notes": ["The remaining notes are on the crystal's structure and ground state.", "Another structure of this formula, one from the Materials Project in space group Pna2_1, lies 20 meV per atom below the crystal."]}, "run_times": {"this_property": ["The learned potential PET-OMat, first guess at the structure, which DFT may not use (8 atoms): 8 s on 4 vCPUs (Intel Xeon).", "The learned potential PET-OMat, screening and relaxations of candidate slabs, 4 runs (at most 128 atoms): from 31 s (1 face) to 4.2 min (13 faces) on 16 vCPUs, summing to 6.7 min.", "r²SCAN relaxation in a fixed cell, 6 runs (cell with vacuum): from 9 s (24 atoms, 20 k-points, 5 steps) to 18 s (48 atoms, 12 k-points, 5 steps) on 16 vCPUs (AMD EPYC), summing to 88 s.", "r²SCAN single point, 10 runs: from 4 s (8 atoms, 160 k-points) to 40 s (32 atoms, 35 k-points, cell with vacuum) on 4 vCPUs, summing to 2.5 min.", "r²SCAN single point, 7 runs: from 11 s (32 atoms, 20 k-points, cell with vacuum) to 87 s (40 atoms, 170 k-points, cell with vacuum) on 16 vCPUs (AMD EPYC), summing to 3.0 min.", "r²SCAN single point with band energies, 3 runs (cell with vacuum): from 26 s (32 atoms, 35 k-points, bands at 37 k-points) to 35 s (48 atoms, 20 k-points, bands at 28 k-points) on 16 vCPUs (AMD EPYC), summing to 95 s.", "r²SCAN single point with band energies, 2 runs (8 atoms, bands at 1 k-point): 4 s (64 k-points) and 6 s (108 k-points) on 4 vCPUs.", "HSE06 single point with band energies (8 atoms, 64 k-points, bands at 2 k-points): 11 s on 16 vCPUs (AMD EPYC).", "HSE06 single point, 3 runs (cell with vacuum): from 49 s (24 atoms, 12 k-points) to 2.1 min (32 atoms, 9 k-points) on 16 vCPUs (AMD EPYC), summing to 5.0 min.", "Together these used 5.0 vCPU-hours.", "These runs were for 4 cuts of its faces together."]}}